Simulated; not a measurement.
{"formula": "Sr3Ta2O8", "space_group": "C2/c", "property": "dielectric response", "method": {"name": "r²SCAN perturbation theory, at 0 K", "program": "dft", "known_error": "In our tests against measurements, in r²SCAN, electronic permittivities under 5, in transition metals' compounds, were typically 10% off (4 crystals), and static ones under 20 were 4% off (85, mostly measured at room temperature)."}, "notes": ["The indices and the reflectance, at normal incidence, hold well below the gap and above the vibrations, and the polarisability is by Clausius and Mossotti's relation. A single permittivity is a mean over directions, and the single index and the reflectance follow from the mean electronic permittivity. The principal indices are listed lowest first, and the birefringence is their spread.", "Tensors have x along a and y in the plane of a and b, and a Born tensor is that of the atom at its site's listed position, with a row for each direction of the field. An element's sites are numbered in the structure's order.", "The listed frequencies are harmonic, at Γ and transverse, with each degenerate set given once. Stability away from Γ wasn't calculated.", "The values leave out spin–orbit coupling.", "The remaining notes are on the crystal's structure and ground state.", "In a wide-gap oxide of Ti, V, Nb, Ta, Mo or W, the gap in r²SCAN is typically 0 to 15% below the measured edge of absorption, by our tests."], "values": {"static_permittivity": 10.6, "electronic_permittivity": 3.51, "ionic_permittivity": 7.04, "refractive_index": 1.87, "principal_refractive_indices": [1.856, 1.86, 1.906], "birefringence": 0.051, "reflectance_below_the_gap": 0.093, "electronic_polarisability_Å3_per_formula_unit": 21.6, "static_permittivity_tensor": [[11.0, 0, -2.1], [0, 8.94, 0], [-2.1, 0, 11.7]], "electronic_permittivity_tensor": [[3.53, 0, -0.09], [0, 3.46, 0], [-0.09, 0, 3.55]], "born_charges_e": [{"site": "Sr1", "mean": 2.56, "tensor": [[2.45, 0, -0.19], [0, 2.34, 0], [-0.01, 0, 2.9]]}, {"site": "Sr2", "mean": 2.53, "tensor": [[2.59, -0.06, 0.21], [-0.12, 2.73, 0.05], [0.16, -0.03, 2.28]]}, {"site": "Ta", "mean": 4.89, "tensor": [[4.9, 0.47, -0.59], [0.05, 4.61, -0.42], [-0.73, -0.65, 5.15]]}, {"site": "O1", "mean": -2.16, "tensor": [[-1.5, 0.23, 0.36], [0.39, -2.53, 0.68], [0.34, 0.71, -2.45]]}, {"site": "O2", "mean": -2.19, "tensor": [[-1.55, 0.38, 0.3], [0.23, -3.13, -0.87], [0.26, -0.76, -1.88]]}, {"site": "O3", "mean": -2.26, "tensor": [[-2.52, 0.23, 0.35], [0.2, -1.54, 0.39], [0.4, 0.33, -2.72]]}, {"site": "O4", "mean": -2.09, "tensor": [[-3.14, -0.4, -0.54], [-0.12, -1.31, 0.09], [-0.43, 0.07, -1.83]]}], "infrared_active_frequencies_cm-1": [74, 93, 113, 132, 135, 136, 150, 163, 164, 178, 187, 194, 239, 255, 266, 268, 286, 313, 326, 347, 347, 383, 395, 397, 429, 441, 458, 497, 516, 541, 546, 619, 637, 663, 748, 758], "permittivity_that_each_adds": [0.01, 0.0, 0.26, 0.24, 0.02, 0.09, 0.13, 0.53, 0.03, 0.44, 0.11, 0.03, 0.23, 0.07, 1.11, 0.0, 1.35, 0.06, 0.07, 0.0, 0.03, 0.38, 0.15, 0.36, 0.08, 0.3, 0.0, 0.14, 0.02, 0.29, 0.14, 0.0, 0.17, 0.14, 0.02, 0.02], "other_optical_frequencies_cm-1": [75, 81, 101, 107, 116, 119, 120, 142, 149, 162, 175, 190, 191, 205, 208, 219, 247, 254, 262, 286, 287, 327, 329, 354, 357, 407, 440, 469, 482, 490, 512, 540, 609, 620, 634, 645, 668, 748, 764], "highest_polar_longitudinal_frequency_cm-1": 777}, "structure": {"cell": {"a": 9.884, "b": 9.082, "c": 9.61, "beta": 112.72}, "sites": [["Sr", "4e", 0, 0.2393, 0.25], ["Sr", "8f", 0.1845, 0.0534, 0.0027], ["Ta", "8f", 0.0668, 0.357, 0.6228], ["O", "8f", 0.0467, 0.4499, 0.4134], ["O", "8f", 0.0552, 0.1774, 0.5208], ["O", "8f", 0.1199, 0.2914, 0.8459], ["O", "8f", 0.2311, 0.0886, 0.297]], "relaxed_in": "r²SCAN", "starting_structure": "a calculated one from the Alexandria database"}, "ground_state": {"method": "r²SCAN", "program": "dft", "energy_above_hull_meV_per_atom": 68, "magnetic_order": "none"}, "notes_on_the_results": {"notes": ["Of the 7.04 that the ions add to the mean permittivity, 1.35 comes from the vibration at 286 cm⁻¹ (kinetic energy 88% O) and 1.11 from that at 266 cm⁻¹ (73% O, 16% Sr and 10% Ta). The lowest vibration that adds 0.1 or more is at 113 cm⁻¹ (87% Sr and 10% O), and adds 0.26. The polar vibrations' mean frequency, weighted by what each adds and taken over inverse squares, is 229 cm⁻¹.", "The lowest optical vibration's kinetic energy is 54% Ta, 30% Sr and 17% O, and the highest one's 97% O.", "The structure's symmetry forbids piezoelectricity."]}, "run_times": {"this_property": ["r²SCAN DFPT Γ-point phonons, permittivity and Born charges with their ground state (26 atoms, 30 k-points, further k-points of its own for the field's response): 79 s on 16 vCPUs (AMD EPYC)."]}}